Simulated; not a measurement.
{"formula": "Cs2Hg6S7", "space_group": "P4_2nm", "property": "the band gap in LAK, TASK, mTASK or HLE17, semilocal stand-ins for a hybrid", "method": {"name": "a meta-GGA made for gaps, starting from the crystal as relaxed in r²SCAN+rVV10", "program": "VASP 6.6.1", "settings": {"functional": "LAK"}, "run_in": "LAK", "in_general": "Each meta-GGA is self-consistent on the ground state's structure and magnetic order, without spin–orbit coupling. Against measured gaps, our mean signed errors for s–p semiconductors and for insulators over 4.5 eV were: TASK +0.1 and −0.5 eV, mTASK +0.4 and +0.5, LAK −0.2 and −2.4, HLE17 −0.3 and −1.7, and r²SCAN −0.6 and −2.5. All were low for oxides with empty d shells, and TASK averaged −0.7 in oxides and fluorides. VASP gives the levels, and our own scripts find the band edges. Any check in GPAW calls Libxc through a wrapper of our own for LAK and HLE17, and makes some of its PAW files afresh."}, "structure": {"cell": {"a": 14.006, "c": 4.173}, "sites": [["Cs", "4c", 0.1694, 0.1694, 0], ["Hg", "4c", 0.4014, 0.4014, 0.1083], ["Hg", "8d", 0.0749, 0.652, 0.0085], ["S", "2a", 0, 0, 0.284], ["S", "4c", 0.3163, 0.3163, 0.5061], ["S", "8d", 0.0205, 0.3062, 0.5077]], "relaxed_in": "r²SCAN+rVV10", "starting_structure": "a measured one from the Crystallography Open Database"}, "values": {"band_gap_in_LAK_in_eV": 1.24, "excess_of_the_least_direct_gap_over_the_band_gap_in_LAK_in_eV": 0}, "notes_on_the_results": {"notes": ["Band gap in LAK, by VASP, on the structure that r²SCAN+rVV10 gave: 1.24 eV, direct, at Γ.", "Band gap in r²SCAN+rVV10 itself, by our DFT code in the ground state: 0.97 eV, direct, at Γ."]}, "run_times": {"this_calculation": ["VASP, LAK ground state and band-edge search (30 atoms, 20 k-points): 69 min on 16 vCPUs (Intel Xeon)."]}}